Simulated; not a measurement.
{"material": "P4/mmm TiAlN₂(001) [rock salt (100)] on Fm-3m HfB₁₂(110)", "family": "joints between two conductors", "design": {"substrate": "HfB12", "film": "TiAlN2", "fit": 1}, "method": "One abrupt interface between two stoichiometric slabs in vacuum, at 0 K, with the film strained to the substrate. Indices are on the axes of each space group's standard setting. Each crystal was relaxed beforehand in r²SCAN+rVV10 in VASP. The learned potential PET-MAD ranked its faces and endings, and with D3 chose the arrangement, and but for magnetic metals and some other magnets set the film's thinning and inner displacements and each slab's far face, which DFT holds as they are. r²SCAN+rVV10 in our DFT code (PAW, 480 eV, dipole correction) relaxed up to 6 Å on each side of the interface, and the same atoms of each slab alone, for up to three pairs of endings. The values are those of the pair with the highest work of separation less the cost of its two cuts, which is the potential's less what the bare slabs gain in DFT.", "check_against_measurements": {"summary": "The works were compared with published values for 30 pairs. The 6 pairs of solid elements, whose values rest on estimated surface energies, were 0.27 J/m² off (root mean square), but the 24 of a metal on a carbide, nitride or boride, mostly measured as liquid drops and then raised by 28% (the median by which the solid metals' calculated surface energies exceed their liquids' measured surface tensions), were 1.3 J/m² too high on average, and their differences hardly beat predicting none (1.15 against 1.26 J/m²). The work functions of 41 faces, nearly all of elements, were 0.31 eV off, and 0.11 eV too low on average. Works between other compounds, and the distance, are unchecked. About a fifth of the library was added after this comparison: most of its magnets, ordered alloys and semimetals, every crystal of over 24 atoms, and those with Pr, Nd or a noble gas.", "properties": {"work of separation": {"bar": "missed, with an error in a change of 1.18 J/m², against a bar of 0.45 and 1.44 for predicting no change", "least_change_taken_as_resolved": "1.45 J/m²"}, "contact potential": {"bar": "missed, with an error in a change of 0.41 eV, against a bar of 0.30 and 0.82 for predicting no change", "least_change_taken_as_resolved": "0.45 eV"}}}, "warnings": ["Under this face, TiAlN₂'s ordered cell has planes with unlike shares of Al and Ti, where a random alloy's are alike. So its bare levels and the values belong to this ordering and ending, and needn't be the alloy's.", "TiAlN₂ is a small ordered cell, which stands for a crystal whose mixed atoms are usually disordered.", "Nothing tests how far the two crystals would react in time, or whether this interface could be grown. Other faces, endings or oxygen contents can give very different values."], "substrate": {"formula": "HfB12", "space_group": "Fm-3m", "lattice_lengths_A": [7.364, 7.364, 7.364], "face": "(110)", "cells_in_the_ending": 1, "outer_planes_before_relaxing": "HfB₂, B₅ at 0.9 Å, B₅ at 1.7 Å, HfB₂ at 2.6 Å", "on_the_relaxed_bare_face": "each element's outermost atom lies at a depth of 0.0 Å for B and 0.0 Å for Hf", "bare_work_function_eV": 4.42}, "film": {"formula": "TiAlN2", "space_group": "P4/mmm", "lattice_lengths_A": [2.923, 2.923, 4.207], "face": "(001)", "cells_in_the_ending": 1, "outer_planes_before_relaxing": "TiN, AlN at 2.1 Å", "on_the_relaxed_bare_face": "each element's outermost atom lies at a depth of 0.0 Å for N, 0.0 Å for Ti and 2.1 Å for Al", "note": "The lattice lengths are the unstrained crystal's, and the bare levels the strained film's.", "bare_work_function_eV": 1.68}, "fit": "9 cells of TiAlN₂(001) on 2 of HfB₁₂(110), with [1-30] along [1-1-2], in 76.7 Å² and 212 atoms; the film is strained by +2.8% and −3.0% in the plane and +0.3% along its normal", "values": {"work_of_separation_J_per_m2": 3.25, "shortest_distance_across_A": 2.18, "contact_potential_eV": -2.74}, "standard_errors": {"work_of_separation_J_per_m2": 0.14, "contact_potential_eV": 0.25, "shortest_distance_across_A": 0.33}, "definitions": {"work_of_separation_J_per_m2": "The energy to part the interface into two relaxed slabs, with the film still strained.", "shortest_distance_across_A": "The shortest distance between an atom of the substrate and one of the film.", "contact_potential_eV": "The film's work function less the substrate's, on the bare faces that join.", "standard_errors": "Rough allowances for tied endings, a field in a slab, charge in r²SCAN's bands or a semimetal's gap on the k-mesh. They aren't statistical, and leave out the method's own error."}, "search": ["the learned potential PET-MAD, with D3's dispersion, relaxed 48 placings of 6 pairs of endings, and has a work of separation of 3.29 J/m² for this one", "HfB₁₂ ends, before relaxing and in one cell of its face, in HfB₂, B₅ at 0.9 Å, B₅ at 1.7 Å, HfB₂ at 2.6 Å", "TiAlN₂ ends, before relaxing and in one cell of its face, in TiN, AlN at 2.1 Å", "TiAlN₂'s indices are on its ordered cell's axes, and its (001) is the (100) face of its parent rock salt"], "other_endings": ["in the same DFT with HfB₁₂ ending in B₅, B₅ at 0.9 Å, HfB₂ at 1.8 Å, B₅ at 2.6 Å, which ranks 0.09 J/m² behind: contact potential −3.25 eV and work of separation 2.97 J/m², with a bare work function of 4.93 eV for HfB₁₂ and N–B nearest across (its joined cell's furthest atom, of B, moved 1.18 Å)", "in the same DFT with TiAlN₂ ending in AlN, TiN at 2.1 Å, which ranks 0.41 J/m² behind: contact potential −1.84 eV and work of separation 2.84 J/m², with a bare work function of 2.58 eV for TiAlN₂ and Al–B nearest across (its joined cell's furthest atom, of Al, moved 1.33 Å; less sure, for a rearranged joined cell and the start of a reaction or of mixing)", "another pair of endings ties with the first, in this ranking or in the potential's alone, so its values could have come first"], "bonding": "shortest distance across 2.18 Å (Ti–B, the film's atom first); contacts within 1.17 times their covalent radii and 0.7 Å of both atoms' shortest: Ti–B 24.8 per nm² at 2.18–2.81 Å, N–Hf 2.6 per nm² at 2.30–2.31 Å, Ti–Hf 5.2 per nm² at 2.89–2.92 Å", "structure": {"cell_A": [[5.207, 7.364, 0.0], [-5.207, 7.364, 0.0], [0.0, 0.0, 35.84]], "symbols": "B B B B B B B B B B Hf B B B B B B B B B B B B Hf B B B B B B B B B B B B Hf B B B B B B B B B B B B Hf B B B B B B B B B B B B Hf B B B B B B B B B B B B Hf B B B B B B B B B B B B Hf B B B B B B B B B B B B Hf B B Al N Ti N Al N Ti N Al N Ti N Al N Ti N Al N Ti N Al N Ti N Al N Ti N Al N Ti N Al N Ti N Al N Ti N Al N Ti N Al N Ti N Al N Ti N Al N Ti N Al N Ti N Al N Ti N Al N Ti N Al N Ti N Al N Ti N Al N Ti N Al N Ti N Al N Ti N Al N Ti N Al N Ti N Al N Ti N Al N Ti N Al N Ti N", "substrate_atoms": 104, "positions_from_the_learned_potential_A": [[-3.04, 7.36, 7.08], [-0.62, 9.55, 7.12], [0.97, 4.52, 7.07], [-0.6, 12.56, 7.11], [0.96, 2.85, 7.08], [-1.65, 8.32, 7.48], [1.8, 5.88, 7.75], [3.56, 6.42, 7.47], [-3.42, 8.84, 7.74], [-0.38, 3.69, 7.81], [-2.58, 11.04, 8.88], [-0.73, 7.36, 8.61], [-4.24, 7.36, 8.44], [-0.1, 3.68, 9.51], [1.75, 6.09, 9.51], [-1.7, 8.61, 9.44], [-3.46, 8.64, 9.51], [3.5, 6.12, 9.44], [0.88, 4.92, 10.35], [-0.89, 9.75, 10.36], [0.88, 2.44, 10.34], [-0.89, 12.34, 10.36], [-2.6, 7.36, 10.36], [0.0, 0.0, 11.24], [1.77, 3.68, 11.24], [-1.77, 11.05, 11.24], [-2.58, 7.39, 12.02], [-0.89, 9.86, 12.16], [0.86, 4.89, 12.13], [-0.92, 12.24, 12.21], [0.83, 2.45, 12.11], [-1.73, 8.66, 12.95], [1.71, 6.09, 12.9], [3.43, 6.03, 13.08], [-3.49, 8.63, 12.88], [-0.08, 3.66, 13.04], [2.45, 3.58, 13.65], [-0.81, 7.38, 13.7], [-4.33, 7.38, 13.71], [-0.25, 3.61, 14.74], [1.79, 6.03, 14.64], [-1.65, 8.58, 14.72], [-3.4, 8.63, 14.64], [3.58, 6.33, 14.91], [0.89, 4.88, 15.51], [-0.76, 9.64, 15.72], [0.94, 2.42, 15.56], [-0.69, 12.52, 15.84], [-2.56, 7.38, 15.64], [-4.93, 7.42, 16.01], [1.96, 3.69, 16.1], [-1.6, 11.1, 15.88], [2.17, 7.36, 7.08], [-0.62, 2.18, 7.12], [0.97, 11.88, 7.07], [-0.6, 5.2, 7.11], [0.96, 10.21, 7.08], [3.56, 8.32, 7.48], [-3.41, 5.88, 7.75], [-1.65, 6.42, 7.47], [1.79, 8.84, 7.74], [-0.38, 11.05, 7.81], [-2.58, 3.68, 8.88], [4.48, 7.36, 8.61], [0.97, 7.36, 8.44], [-0.1, 11.05, 9.51], [-3.46, 6.09, 9.51], [3.5, 8.61, 9.44], [1.75, 8.64, 9.51], [-1.71, 6.12, 9.44], [0.88, 12.29, 10.35], [-0.89, 2.39, 10.36], [0.88, 9.8, 10.34], [-0.89, 4.97, 10.36], [2.6, 7.36, 10.36], [0.0, 7.36, 11.24], [1.77, 11.05, 11.24], [-1.77, 3.68, 11.24], [2.65, 7.35, 12.08], [-0.93, 2.41, 12.15], [0.85, 12.3, 12.12], [-0.89, 4.94, 12.1], [0.89, 9.82, 12.16], [3.45, 8.63, 13.05], [-3.47, 6.13, 12.89], [-1.72, 6.14, 12.9], [1.73, 8.63, 12.97], [0.04, 11.05, 13.14], [-2.59, 3.89, 13.59], [4.39, 7.34, 13.73], [0.87, 7.34, 13.75], [0.06, 11.06, 14.9], [-3.42, 6.15, 14.66], [3.54, 8.31, 14.91], [1.76, 8.55, 14.75], [-1.68, 6.16, 14.66], [0.97, 12.43, 15.69], [-0.74, 2.19, 15.75], [0.88, 9.6, 15.78], [-0.8, 5.02, 15.61], [2.4, 7.27, 15.77], [-0.05, 7.27, 15.96], [1.82, 10.97, 15.86], [-1.7, 3.61, 15.91], [-1.02, 2.89, 28.68], [1.0, 2.48, 28.77], [1.0, 2.48, 26.61], [-1.02, 2.89, 26.6], [-1.02, 2.89, 24.53], [1.0, 2.48, 24.53], [1.0, 2.46, 22.42], [-1.02, 2.89, 22.47], [-1.02, 2.93, 20.37], [1.0, 2.44, 20.4], [0.98, 2.49, 17.99], [-1.01, 2.9, 18.5], [1.29, 4.52, 28.68], [-1.89, 11.48, 28.77], [-1.89, 11.48, 26.61], [1.29, 4.52, 26.6], [1.29, 4.52, 24.53], [-1.89, 11.48, 24.53], [-1.89, 11.47, 22.43], [1.29, 4.52, 22.47], [1.29, 4.5, 20.35], [-1.89, 11.46, 20.41], [-1.9, 11.45, 18.06], [1.27, 4.54, 18.46], [3.61, 6.16, 28.68], [0.42, 13.11, 28.77], [0.42, 13.11, 26.61], [3.61, 6.16, 26.6], [3.61, 6.16, 24.53], [0.42, 13.11, 24.53], [0.43, 13.12, 22.43], [3.6, 6.16, 22.47], [3.61, 6.12, 20.35], [0.43, 13.13, 20.39], [0.42, 12.99, 18.24], [3.6, 6.13, 18.44], [-4.49, 7.8, 28.68], [-2.47, 7.39, 28.77], [-2.47, 7.39, 26.61], [-4.49, 7.79, 26.6], [-4.49, 7.8, 24.53], [-2.47, 7.39, 24.53], [-2.47, 7.38, 22.42], [-4.49, 7.79, 22.48], [-4.47, 7.8, 20.27], [-2.47, 7.38, 20.37], [-2.48, 7.39, 18.06], [-4.52, 7.77, 18.23], [-2.18, 9.43, 28.68], [-0.16, 9.02, 28.77], [-0.15, 9.02, 26.61], [-2.18, 9.43, 26.6], [-2.18, 9.43, 24.53], [-0.15, 9.02, 24.53], [-0.16, 9.01, 22.43], [-2.18, 9.43, 22.48], [-2.2, 9.44, 20.32], [-0.17, 9.0, 20.39], [-0.14, 9.11, 18.22], [-2.21, 9.4, 18.4], [0.13, 11.07, 28.68], [2.16, 10.66, 28.77], [2.16, 10.66, 26.61], [0.13, 11.07, 26.6], [0.14, 11.07, 24.53], [2.16, 10.66, 24.53], [2.16, 10.67, 22.43], [0.13, 11.07, 22.47], [0.14, 11.06, 20.37], [2.16, 10.68, 20.42], [2.17, 10.66, 18.02], [0.14, 11.05, 18.45], [-2.76, 5.34, 28.68], [-0.74, 4.93, 28.77], [-0.73, 4.93, 26.61], [-2.76, 5.34, 26.6], [-2.76, 5.34, 24.53], [-0.73, 4.93, 24.53], [-0.73, 4.95, 22.43], [-2.76, 5.34, 22.49], [-2.74, 5.33, 20.31], [-0.74, 4.97, 20.4], [-0.74, 4.91, 18.01], [-2.73, 5.35, 18.39], [-0.44, 6.98, 28.68], [1.58, 6.57, 28.77], [1.58, 6.57, 26.61], [-0.44, 6.98, 26.6], [-0.44, 6.98, 24.53], [1.58, 6.57, 24.53], [1.57, 6.57, 22.42], [-0.45, 6.98, 22.49], [-0.46, 6.97, 20.26], [1.56, 6.59, 20.39], [1.67, 6.54, 18.24], [-0.42, 6.99, 18.21], [1.87, 8.62, 28.68], [3.89, 8.2, 28.77], [3.89, 8.2, 26.61], [1.87, 8.61, 26.6], [1.87, 8.61, 24.53], [3.9, 8.2, 24.53], [3.9, 8.2, 22.42], [1.87, 8.62, 22.47], [1.85, 8.65, 20.37], [3.92, 8.18, 20.39], [3.81, 8.27, 18.32], [1.88, 8.65, 18.46]], "relaxed_positions_A": [[-3.04, 7.36, 7.08], [-0.62, 9.55, 7.12], [0.97, 4.52, 7.07], [-0.6, 12.56, 7.11], [0.96, 2.85, 7.08], [-1.65, 8.32, 7.48], [1.8, 5.88, 7.75], [3.56, 6.42, 7.47], [-3.42, 8.84, 7.74], [-0.38, 3.69, 7.81], [-2.58, 11.04, 8.88], [-0.73, 7.36, 8.61], [-4.24, 7.36, 8.44], [-0.1, 3.68, 9.51], [1.75, 6.09, 9.51], [-1.7, 8.61, 9.44], [-3.46, 8.64, 9.51], [3.5, 6.12, 9.44], [0.88, 4.92, 10.35], [-0.89, 9.75, 10.36], [0.88, 2.44, 10.34], [-0.89, 12.34, 10.36], [-2.6, 7.36, 10.36], [0.0, 0.0, 11.24], [1.77, 3.68, 11.24], [-1.77, 11.05, 11.24], [-2.59, 7.38, 12.0], [-0.89, 9.85, 12.16], [0.88, 4.88, 12.16], [-0.92, 12.25, 12.2], [0.84, 2.46, 12.12], [-1.74, 8.65, 12.92], [1.72, 6.08, 12.98], [3.44, 6.05, 13.05], [-3.5, 8.61, 12.86], [-0.05, 3.67, 13.08], [2.53, 3.5, 13.63], [-0.85, 7.37, 13.7], [-4.35, 7.37, 13.71], [-0.13, 3.65, 14.8], [1.71, 6.24, 14.79], [-1.71, 8.57, 14.7], [-3.44, 8.58, 14.64], [3.55, 6.34, 14.9], [0.8, 5.05, 15.66], [-0.86, 9.69, 15.68], [0.93, 2.38, 15.56], [-0.73, 12.51, 15.81], [-2.58, 7.38, 15.63], [-4.99, 7.43, 16.02], [1.82, 3.76, 16.04], [-1.71, 11.14, 15.88], [2.17, 7.36, 7.08], [-0.62, 2.18, 7.12], [0.97, 11.88, 7.07], [-0.6, 5.2, 7.11], [0.96, 10.21, 7.08], [3.56, 8.32, 7.48], [-3.41, 5.88, 7.75], [-1.65, 6.42, 7.47], [1.79, 8.84, 7.74], [-0.38, 11.05, 7.81], [-2.58, 3.68, 8.88], [4.48, 7.36, 8.61], [0.97, 7.36, 8.44], [-0.1, 11.05, 9.51], [-3.46, 6.09, 9.51], [3.5, 8.61, 9.44], [1.75, 8.64, 9.51], [-1.71, 6.12, 9.44], [0.88, 12.29, 10.35], [-0.89, 2.39, 10.36], [0.88, 9.8, 10.34], [-0.89, 4.97, 10.36], [2.6, 7.36, 10.36], [0.0, 7.36, 11.24], [1.77, 11.05, 11.24], [-1.77, 3.68, 11.24], [2.61, 7.35, 12.07], [-0.93, 2.43, 12.16], [0.85, 12.27, 12.13], [-0.88, 4.92, 12.12], [0.89, 9.84, 12.17], [3.45, 8.64, 13.03], [-3.49, 6.12, 12.88], [-1.73, 6.12, 12.89], [1.73, 8.65, 13.0], [0.01, 11.05, 13.14], [-2.59, 3.89, 13.6], [4.38, 7.35, 13.75], [0.83, 7.36, 13.73], [0.03, 11.05, 14.91], [-3.46, 6.18, 14.68], [3.53, 8.36, 14.88], [1.7, 8.45, 14.84], [-1.73, 6.17, 14.65], [0.94, 12.4, 15.66], [-0.75, 2.23, 15.72], [0.79, 9.59, 15.79], [-0.88, 5.02, 15.59], [2.54, 7.33, 15.92], [-0.14, 7.3, 15.99], [1.78, 10.95, 15.86], [-1.73, 3.6, 15.96], [-1.09, 2.88, 28.77], [0.93, 2.47, 28.86], [0.94, 2.47, 26.7], [-1.09, 2.88, 26.7], [-1.09, 2.88, 24.62], [0.94, 2.47, 24.62], [0.94, 2.44, 22.51], [-1.08, 2.89, 22.54], [-1.08, 2.92, 20.39], [0.94, 2.44, 20.46], [0.92, 2.49, 17.97], [-1.08, 2.9, 18.5], [1.23, 4.52, 28.77], [-1.96, 11.47, 28.86], [-1.96, 11.47, 26.7], [1.23, 4.52, 26.7], [1.23, 4.52, 24.62], [-1.95, 11.47, 24.62], [-1.96, 11.47, 22.51], [1.23, 4.51, 22.54], [1.22, 4.49, 20.38], [-1.95, 11.45, 20.49], [-1.97, 11.45, 18.02], [1.23, 4.52, 18.5], [3.54, 6.16, 28.77], [0.36, 13.11, 28.86], [0.36, 13.11, 26.7], [3.54, 6.15, 26.7], [3.54, 6.15, 24.62], [0.36, 13.11, 24.62], [0.37, 13.13, 22.5], [3.54, 6.14, 22.54], [3.54, 6.12, 20.4], [0.38, 13.13, 20.45], [0.35, 12.99, 18.28], [3.55, 6.1, 18.49], [-4.56, 7.79, 28.77], [-2.54, 7.38, 28.86], [-2.53, 7.38, 26.7], [-4.56, 7.79, 26.7], [-4.56, 7.79, 24.62], [-2.53, 7.38, 24.62], [-2.53, 7.38, 22.49], [-4.55, 7.79, 22.58], [-4.55, 7.8, 20.27], [-2.53, 7.38, 20.44], [-2.54, 7.38, 18.0], [-4.58, 7.76, 18.26], [-2.24, 9.43, 28.77], [-0.22, 9.02, 28.86], [-0.22, 9.02, 26.7], [-2.24, 9.43, 26.7], [-2.24, 9.43, 24.62], [-0.22, 9.02, 24.62], [-0.23, 8.99, 22.5], [-2.24, 9.43, 22.56], [-2.28, 9.43, 20.34], [-0.24, 8.99, 20.45], [-0.2, 9.12, 18.27], [-2.29, 9.41, 18.42], [0.07, 11.07, 28.77], [2.09, 10.65, 28.86], [2.09, 10.65, 26.7], [0.07, 11.06, 26.7], [0.07, 11.06, 24.62], [2.1, 10.65, 24.62], [2.1, 10.66, 22.51], [0.07, 11.06, 22.55], [0.07, 11.06, 20.42], [2.09, 10.67, 20.49], [2.1, 10.67, 17.99], [0.07, 11.06, 18.48], [-2.82, 5.34, 28.77], [-0.8, 4.93, 28.86], [-0.8, 4.93, 26.7], [-2.82, 5.34, 26.7], [-2.82, 5.34, 24.62], [-0.8, 4.93, 24.62], [-0.79, 4.96, 22.51], [-2.82, 5.33, 22.56], [-2.78, 5.33, 20.34], [-0.79, 4.97, 20.46], [-0.78, 4.91, 17.97], [-2.78, 5.35, 18.41], [-0.51, 6.97, 28.77], [1.51, 6.56, 28.86], [1.52, 6.56, 26.7], [-0.51, 6.97, 26.7], [-0.51, 6.97, 24.62], [1.52, 6.56, 24.62], [1.51, 6.58, 22.49], [-0.51, 6.97, 22.58], [-0.51, 6.96, 20.27], [1.49, 6.6, 20.44], [1.61, 6.55, 18.21], [-0.48, 7.0, 18.25], [1.81, 8.61, 28.77], [3.83, 8.2, 28.86], [3.83, 8.2, 26.7], [1.81, 8.61, 26.7], [1.81, 8.61, 24.62], [3.83, 8.2, 24.62], [3.84, 8.18, 22.49], [1.81, 8.62, 22.54], [1.81, 8.64, 20.4], [3.86, 8.17, 20.43], [3.74, 8.24, 18.24], [1.8, 8.67, 18.48]], "largest_force_eV_per_A": 0.073}, "run_times": ["structure search with the learned potential PET-MAD and D3 (212 atoms): 428 s on 16 vCPUs (Intel Xeon).", "r²SCAN+rVV10 relaxation of a slab in our DFT code, 10 runs (104 to 212 atoms): 46 to 1,149 s each on 16 vCPUs (AMD EPYC).", "r²SCAN+rVV10 single point of a slab in our DFT code, 7 runs (104 to 212 atoms): 51 to 518 s each on 16 vCPUs (AMD EPYC, Intel Xeon)."]}